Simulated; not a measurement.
{"material": "amorphous SiO₂/largely crystalline HfO₂ with an oxide layer of 75% Al and 25% Gd", "family": "dipole layers between amorphous silica and largely crystalline hafnia", "design": {"dopant": "Al", "codopant": "Gd", "share": 25}, "added_cations_1e14_per_cm2": {"Al": 5.44, "Gd": 1.81}, "method": "Learned potentials made this structure. NEP89 quenched the two films, and PET-MAD relaxed them, and then, with every mass set to 25 u, melted the middle of the stack at 5000 K, held it at 3200 K for 4.5 ps, cooled it to 1400 K in 9 ps and then to 100 K, and relaxed it. r²SCAN in VASP at 420 eV (PAW, Γ point, dipole correction) then relaxed it for up to 12 steps, towards 0.12 eV/Å. Atoms tagged 0 stayed where the potentials put them, and those tagged 2 moved as one body. A threshold shift is the vacuum step of a blank, which is the same stack with a layer of HfO₂, less this stack's. The learned potential is poor for open 4f shells, so it melted Y in place of Gd, and only the DFT relaxation tells the two apart. There Gd is trivalent, with its 4f electrons held in the core, so their levels are left out of the gap. Our DFT code has no PAW file of Eu, Gd or Yb with 4f in the core, so VASP calculated these cells. The undoped ones are our DFT code's.", "check_against_measurements": "This method missed its check: for six elements, differences between mean shifts were 0.32 V off, where 0.25 was allowed and predicting no change gives 0.44. That supports a large change's direction, and not its size. The other quantities are unchecked. Measured with Al alone, in other stacks: +40 mV for each 10¹⁴/cm² (Suarez-Segovia et al., IEEE Electron Device Letters), and +0.12 V for 0.56 nm of its oxide (Zheng et al., IEEE Transactions on Electron Devices, 2022). Measured with Gd alone, in other stacks: about −0.35 V from a cap of unknown dose, though +0.11 V without the gate's silicon overlayer (Caraveo-Frescas et al., Applied Physics Letters, 2012).", "limits": "There is no silicon channel, gate metal or fixed charge, and the layer was put at the interface by hand. The potentials have no explicit long-range electrostatics. PET-MAD's energies favour large dipoles more than r²SCAN's do, so it probably exaggerates differences between layers. The slab's free faces can set its gap. The melt's height is fixed by an assumed volume for each oxide, which the added thickness mostly repeats.", "note": "This is one small glass. Its step scatters from glass to glass by 0.6 to 1.2 V, depending on the layer, so only the mean of many is a prediction. A state's shares are of its weight inside VASP's PAW spheres, and another division would give other shares.", "zero_of_the_shifts": "The blank only adds HfO₂ to HfO₂, which should shift nothing, yet its vacuum step lies 0.26 ± 0.05 V from that of the stack with no layer, for an unknown cause. So the zero of these shifts is unsure by about that much, and those from the blank were mostly more negative than the measured ones. This layer's mean shift is negative from the blank and positive from the stack with no layer, so the calculation doesn't show which way it moves a threshold.", "threshold_shift_of_all_cells_V": {"mean": -0.094, "standard_error": 0.076, "cells": 127, "mean_from_the_stack_with_no_layer": 0.171}, "r2SCAN": {"vacuum_step_hafnia_less_silica_eV": -0.937, "slab_gap_eV": 4.057, "highest_filled_state_shares": {"O": 0.93, "Si": 0.0, "Hf": 0.07, "Gd": 0.0, "Al": 0.0}, "lowest_empty_state_shares": {"O": 0.19, "Si": 0.0, "Hf": 0.69, "Gd": 0.1, "Al": 0.01}, "threshold_shift_V": -0.633, "largest_force_left_eV_per_angstrom": 0.158, "dopants": {"Al": {"effective_coordination_number": 4.25, "oxygen_bond_angstrom": 1.801, "share_of_its_oxygens_on_Si": 0.2, "share_of_its_oxygens_on_Hf": 0.8}, "Gd": {"effective_coordination_number": 5.17, "oxygen_bond_angstrom": 2.313, "share_of_its_oxygens_on_Si": 0.45, "share_of_its_oxygens_on_Hf": 0.45}}, "Si_O_Si_bridges": 44, "oxygens_on_one_Si": 8, "O_O_bonds": 0}, "structure_from_the_learned_potentials": {"cell_angstrom": [10.5, 10.5, 29.0], "elements": "O Si Si O O Si Si O O Si O O O O O O Si Si O O O O O Si O O O O O Si O O Si Si Si O O O O O Si O Si O O Si O Si O O O O O O Si Si Si O Si O Si O O O O O Si Si Si O O O O O O O Hf O O Hf Hf O Hf O Hf O O Hf O O O Hf O O Hf O Hf O O Hf O O O O Hf O O O Hf Hf O O O Hf O Hf O Hf O O O Hf O Hf O Hf O O O Hf O O Hf O O Hf O Hf O O O Hf O O O O O O O O Gd O Al O Al O Al O Al Gd Al O Al O", "tags": "01110110100100100000110011110000010110001101001101000110001101001101100012212112121121211212222111121122221221122221211121122112121112212211212211111111111111111111", "positions_angstrom": [[3.617, 1.126, 7.544], [1.461, 1.607, 10.974], [7.558, 0.699, 11.948], [8.032, 0.878, 10.416], [2.63, 7.328, 5.718], [7.095, 5.715, 11.887], [2.853, 4.028, 12.202], [6.095, 4.151, 5.955], [7.582, 6.394, 13.274], [1.507, 3.139, 6.341], [9.418, 0.23, 6.172], [1.955, 7.868, 10.295], [2.141, 4.634, 6.102], [0.182, 6.115, 6.164], [6.237, 2.981, 10.289], [10.441, 2.784, 6.008], [6.279, 2.517, 6.145], [1.749, 6.162, 6.494], [7.219, 9.412, 7.023], [8.988, 1.961, 8.095], [4.208, 3.223, 11.827], [6.476, 1.784, 12.481], [2.459, 2.173, 5.444], [8.832, 9.543, 7.124], [6.453, 4.343, 12.604], [4.541, 8.617, 11.125], [8.964, 7.792, 11.132], [2.26, 9.463, 14.301], [9.32, 8.074, 6.728], [2.61, 7.685, 8.813], [4.846, 8.746, 6.485], [6.202, 2.205, 7.744], [6.778, 5.261, 6.945], [1.611, 6.678, 11.392], [9.443, 6.507, 7.1], [0.081, 1.366, 10.169], [6.694, 9.784, 12.156], [1.699, 2.822, 7.936], [9.465, 6.393, 8.731], [7.808, 2.2, 5.693], [2.628, 0.217, 13.321], [5.923, 6.436, 11.017], [3.26, 8.761, 6.261], [0.302, 5.891, 10.887], [5.09, 1.649, 5.428], [9.194, 1.832, 6.47], [2.733, 1.56, 9.969], [5.105, 9.342, 12.456], [9.324, 9.931, 8.623], [8.27, 5.303, 10.867], [3.969, 6.852, 9.127], [2.619, 8.9, 7.739], [6.53, 4.688, 8.445], [1.65, 0.405, 12.045], [5.792, 3.068, 11.813], [3.077, 2.262, 8.572], [6.088, 8.315, 7.391], [6.265, 6.781, 6.9], [9.368, 6.436, 10.361], [1.611, 3.043, 11.769], [3.602, 1.123, 5.914], [2.761, 5.488, 11.516], [8.343, 5.433, 6.601], [1.749, 6.509, 8.101], [5.152, 8.326, 13.677], [1.406, 7.315, 12.848], [5.746, 3.326, 8.822], [9.255, 0.913, 9.332], [5.127, 7.502, 10.097], [5.972, 8.356, 9.024], [3.092, 10.142, 5.411], [4.138, 3.494, 8.672], [4.162, 0.126, 12.795], [0.175, 7.874, 21.565], [0.224, 9.625, 23.52], [0.618, 3.774, 17.723], [1.59, 9.623, 22.045], [1.683, 8.61, 19.094], [4.08, 2.857, 18.884], [6.838, 2.616, 22.064], [9.384, 9.079, 16.313], [5.427, 0.871, 21.575], [5.26, 0.991, 19.496], [0.987, 8.901, 16.357], [9.43, 4.368, 23.156], [0.95, 5.323, 15.099], [8.282, 9.621, 23.586], [10.289, 3.894, 19.578], [5.761, 6.298, 15.608], [7.95, 4.366, 21.777], [3.454, 0.344, 19.067], [6.838, 6.118, 22.063], [3.025, 9.621, 23.58], [8.284, 6.121, 23.585], [1.589, 2.622, 22.043], [9.411, 5.768, 19.376], [10.4, 7.675, 19.421], [3.664, 8.356, 17.482], [1.946, 0.634, 17.133], [6.842, 9.618, 22.059], [9.7, 9.514, 19.712], [6.737, 10.104, 19.825], [5.468, 2.617, 23.536], [5.423, 4.366, 21.577], [1.588, 6.123, 22.045], [2.704, 7.874, 21.761], [6.771, 5.41, 18.55], [7.953, 7.868, 21.772], [9.428, 7.87, 23.155], [5.785, 3.726, 18.308], [1.539, 6.162, 19.932], [5.424, 7.862, 21.577], [8.283, 2.616, 23.589], [9.43, 0.87, 23.154], [5.469, 6.115, 23.536], [2.325, 2.411, 18.099], [0.173, 4.372, 21.564], [6.898, 0.622, 16.15], [6.15, 1.643, 17.729], [9.779, 7.767, 14.766], [0.226, 2.623, 23.521], [3.971, 4.922, 15.797], [1.443, 2.713, 19.887], [4.171, 4.371, 23.158], [5.468, 9.619, 23.527], [1.279, 7.325, 14.81], [8.394, 0.09, 17.46], [2.707, 0.871, 21.759], [5.275, 10.01, 15.99], [4.172, 7.87, 23.158], [3.897, 5.315, 17.756], [6.498, 2.61, 19.958], [8.522, 0.502, 19.439], [2.703, 4.375, 21.762], [0.224, 6.121, 23.522], [4.829, 8.092, 15.625], [0.178, 0.876, 21.564], [4.173, 0.87, 23.156], [0.916, 6.514, 17.409], [9.12, 2.402, 19.401], [7.955, 0.869, 21.769], [2.616, 6.762, 18.34], [3.026, 2.622, 23.572], [3.026, 6.124, 23.577], [5.648, 3.825, 16.196], [10.177, 0.302, 15.306], [8.825, 0.596, 12.936], [2.668, 3.336, 16.244], [2.93, 4.12, 13.833], [10.459, 2.905, 14.477], [7.318, 4.733, 15.019], [7.783, 2.128, 15.089], [9.35, 1.582, 14.404], [2.225, 1.378, 14.421], [8.274, 6.074, 18.039], [8.85, 5.191, 16.58], [0.146, 5.077, 16.613], [7.777, 9.457, 15.158], [1.658, 3.162, 14.721], [8.461, 8.428, 13.16], [2.615, 9.702, 18.05], [8.91, 7.732, 17.821], [1.392, 0.012, 15.56], [3.214, 6.815, 15.393]]}, "structure_after_r2SCAN": {"cell_angstrom": [10.5, 10.5, 29.0], "elements": "O Si Si O O Si Si O O Si O O O O O O Si Si O O O O O Si O O O O O Si O O Si Si Si O O O O O Si O Si O O Si O Si O O O O O O Si Si Si O Si O Si O O O O O Si Si Si O O O O O O O Hf O O Hf Hf O Hf O Hf O O Hf O O O Hf O O Hf O Hf O O Hf O O O O Hf O O O Hf Hf O O O Hf O Hf O Hf O O O Hf O Hf O Hf O O O Hf O O Hf O O Hf O Hf O O O Hf O O O O O O O O Gd O Al O Al O Al O Al Gd Al O Al O", "tags": "01110110100100100000110011110000010110001101001101000110001101001101100012212112121121211212222111121122221221122221211121122112121112212211212211111111111111111111", "positions_angstrom": [[3.617, 1.126, 7.544], [1.426, 1.603, 10.945], [7.474, 0.659, 11.915], [7.981, 0.847, 10.393], [2.63, 7.328, 5.718], [7.086, 5.705, 11.866], [2.823, 4.031, 12.145], [6.095, 4.151, 5.955], [7.555, 6.381, 13.255], [1.507, 3.139, 6.341], [9.418, 0.23, 6.172], [1.934, 7.868, 10.288], [2.141, 4.634, 6.102], [0.182, 6.115, 6.164], [6.24, 2.964, 10.275], [10.441, 2.784, 6.008], [6.279, 2.517, 6.145], [1.749, 6.162, 6.494], [7.219, 9.412, 7.023], [8.988, 1.961, 8.095], [4.177, 3.226, 11.774], [6.394, 1.748, 12.446], [2.459, 2.173, 5.444], [8.832, 9.543, 7.124], [6.426, 4.326, 12.559], [4.495, 8.611, 11.104], [8.944, 7.755, 11.114], [2.108, 9.456, 14.291], [9.32, 8.074, 6.728], [2.61, 7.685, 8.813], [4.846, 8.746, 6.485], [6.202, 2.205, 7.744], [6.778, 5.261, 6.945], [1.588, 6.674, 11.38], [9.443, 6.507, 7.1], [0.04, 1.372, 10.159], [6.606, 9.759, 12.146], [1.699, 2.822, 7.936], [9.465, 6.393, 8.731], [7.808, 2.2, 5.693], [2.526, 0.208, 13.318], [5.926, 6.436, 10.995], [3.26, 8.761, 6.261], [0.299, 5.864, 10.862], [5.09, 1.649, 5.428], [9.194, 1.832, 6.47], [2.71, 1.541, 9.953], [5.022, 9.311, 12.463], [9.324, 9.931, 8.623], [8.264, 5.268, 10.857], [3.969, 6.852, 9.127], [2.619, 8.9, 7.739], [6.53, 4.688, 8.445], [1.588, 0.4, 12.011], [5.754, 3.053, 11.783], [3.077, 2.262, 8.572], [6.088, 8.315, 7.391], [6.265, 6.781, 6.9], [9.359, 6.402, 10.351], [1.578, 3.058, 11.703], [3.602, 1.123, 5.914], [2.754, 5.504, 11.487], [8.343, 5.433, 6.601], [1.749, 6.509, 8.101], [5.058, 8.268, 13.658], [1.334, 7.29, 12.841], [5.746, 3.326, 8.822], [9.223, 0.908, 9.331], [5.12, 7.506, 10.094], [5.972, 8.356, 9.024], [3.092, 10.142, 5.411], [4.138, 3.494, 8.672], [4.072, 0.088, 12.817], [-0.09, 7.757, 21.418], [-0.041, 9.508, 23.373], [0.44, 3.786, 17.596], [1.325, 9.507, 21.898], [1.489, 8.457, 19.035], [3.883, 2.649, 18.789], [6.574, 2.5, 21.916], [9.281, 9.108, 16.342], [5.163, 0.755, 21.428], [5.032, 0.8, 19.352], [0.946, 9.006, 16.461], [9.166, 4.251, 23.008], [0.836, 5.241, 14.943], [8.018, 9.504, 23.438], [10.084, 3.853, 19.437], [5.671, 6.235, 15.608], [7.685, 4.25, 21.63], [3.383, -0.076, 18.971], [6.574, 6.001, 21.916], [2.761, 9.505, 23.432], [8.02, 6.004, 23.438], [1.325, 2.506, 21.895], [9.213, 5.715, 19.244], [10.183, 7.607, 19.329], [3.436, 8.187, 17.339], [1.821, 0.702, 17.112], [6.577, 9.502, 21.912], [9.54, 9.468, 19.532], [6.57, 9.987, 19.71], [5.204, 2.5, 23.388], [5.158, 4.25, 21.43], [1.324, 6.007, 21.898], [2.44, 7.757, 21.614], [6.618, 5.25, 18.426], [7.688, 7.752, 21.624], [9.164, 7.753, 23.008], [5.598, 3.571, 18.264], [1.263, 6.014, 19.786], [5.16, 7.746, 21.429], [8.018, 2.5, 23.441], [9.166, 0.754, 23.007], [5.205, 5.999, 23.389], [2.107, 2.484, 17.958], [-0.092, 4.256, 21.416], [6.76, 0.558, 16.089], [5.952, 1.555, 17.621], [9.774, 7.803, 14.816], [-0.039, 2.506, 23.374], [3.861, 4.856, 15.736], [1.212, 2.652, 19.754], [3.907, 4.254, 23.01], [5.203, 9.503, 23.379], [1.225, 7.296, 14.804], [8.23, 0.077, 17.412], [2.442, 0.754, 21.612], [5.181, 9.892, 15.965], [3.907, 7.753, 23.01], [3.696, 5.184, 17.704], [6.328, 2.46, 19.842], [8.337, 0.466, 19.404], [2.438, 4.259, 21.614], [-0.04, 6.004, 23.374], [4.713, 7.995, 15.596], [-0.087, 0.76, 21.416], [3.908, 0.753, 23.008], [0.837, 6.491, 17.169], [8.933, 2.358, 19.242], [7.691, 0.753, 21.621], [2.44, 6.657, 18.29], [2.762, 2.506, 23.425], [2.761, 6.007, 23.429], [5.479, 3.732, 16.136], [10.057, 0.29, 15.274], [8.741, 0.556, 12.901], [2.491, 3.355, 16.138], [2.869, 4.097, 13.77], [10.3, 2.89, 14.361], [7.191, 4.613, 14.962], [7.65, 2.066, 15.036], [9.224, 1.547, 14.357], [2.09, 1.39, 14.381], [8.077, 6.01, 17.916], [8.726, 5.166, 16.468], [0.001, 5.067, 16.463], [7.708, 9.425, 15.142], [1.473, 3.277, 14.615], [8.471, 8.425, 13.162], [2.322, 9.547, 17.879], [8.723, 7.666, 17.708], [1.277, 0.076, 15.53], [3.138, 6.713, 15.229]]}, "run_times": ["melt and quench of 2 cells with the learned potential PET-MAD, 64 runs (164 atoms): 2,095 to 5,584 s each on 4 vCPUs (AMD EPYC, Intel Xeon).", "r²SCAN relaxation in VASP, 128 runs (164 atoms): 663 to 18,390 s each on 16 vCPUs (AMD EPYC, Intel Xeon).", "HSE06 single point in VASP, 4 runs (164 atoms): 1,049 to 1,639 s each on 16 vCPUs (AMD EPYC, Intel Xeon)."]}